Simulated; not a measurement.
{"formula": "ScAg3Al2", "space_group": "P6_3/mmc", "property": "orbital make-up of the electronic states", "method": {"name": "r²SCAN, with Löwdin's projections of the states", "program": "our DFT code", "known_error": "In our tests on 61 crystals, our DFT code and VASP agreed within 0.05 eV on a centre and 1 point on a share nine times in ten, but another choice of orbitals often changes a share by 10 to 60% of itself, and typically moves a centre by 0.1 eV, or by 0.3 for an early metal's d and 0.7 for a metal's p."}, "notes": ["Our DFT code projects the states on free atoms' orbitals, made orthogonal by Löwdin's method, and our own script averages over energy, so counts and shares are approximate.", "A shell's centre is the mean energy of the middle 80% of its filled states, over all its element's atoms, and its marks are the means around their 10% and 90% points. Its count includes its share of the bonds, so a formally empty shell has one too.", "Energies are from the Fermi level, and states are counted down to −12 eV, or −17 for Sc 3d and Al 3p. A shell may have gaps between its marks, so its centre is a mean and needn't be a level. Weight in a distant band can pull a mark far out, and the centre too.", "Densities of states are of both spins, and are converged to about 5%, except beside narrow peaks and in dips. Those at the Fermi level are averaged over about 0.1 eV, so beside a steep edge they take in its tail.", "The rest of the states lies in shells that aren't named, such as most elements' outer s, or in no orbital, as between the atoms. Most metals' empty p shells aren't projected on, so their neighbours' counts and shares take in part of that weight.", "The d shell of Sc is wide enough to take in part of the neighbours' states, so its weight in the filled states and at the Fermi level can be too high."], "values": {"filled_shells": {"Sc 3d": {"electrons_per_atom": 2.0, "centre_eV": -1.83, "lower_mark_eV": -5.9, "upper_mark_eV": -0.2}, "Ag 4d": {"electrons_per_atom": 9.7, "centre_eV": -5.56, "lower_mark_eV": -6.5, "upper_mark_eV": -4.4}, "Al 3p": {"electrons_per_atom": 2.6, "centre_eV": -3.19, "lower_mark_eV": -6.7, "upper_mark_eV": -0.6}}, "states_at_the_fermi_level_per_eV_per_atom": 0.36, "mean_states_per_eV_per_atom_in_ranges_from_the_fermi_level": {"−1.5 to 0 eV": 0.39, "−0.3 to 0 eV": 0.4, "0 to 0.3 eV": 0.38, "0 to 1.5 eV": 0.42}, "shares_at_the_fermi_level_percent": {"Sc 3d": 45, "Al 3p": 30, "Ag 4d": 8, "the rest": 17}, "states_at_the_fermi_level_per_eV_per_atom_of_its_element": {"Sc 3d": 0.96, "Ag 4d": 0.059, "Al 3p": 0.32}}, "structure": {"cell": {"a": 4.519, "c": 11.897}, "sites": [["Sc", "2b", 0, 0, 0.25], ["Ag", "2a", 0, 0, 0], ["Ag", "4f", "1/3", "2/3", 0.1194], ["Al", "4f", "1/3", "2/3", 0.6201]], "relaxed_in": "r²SCAN", "starting_structure": "a calculated one from the Alexandria database"}, "ground_state": {"method": "r²SCAN", "program": "our DFT code", "energy_above_hull_meV_per_atom": 64, "magnetic_order": "none"}, "notes_on_the_results": {"notes": ["Within 1.5 eV of the Fermi level the density of states, per eV and atom and averaged over about 0.1 eV, is highest (0.57) at +0.40 eV. Within 1.5 eV of the Fermi level it is lowest (0.34) at −1.15 eV."]}, "run_times": {"this_property": ["Our DFT code, r²SCAN single point with density of states (12 atoms, 243 k-points, 1,734-point k-mesh for the density of states): 15 s on 16 vCPUs (AMD EPYC)."]}}